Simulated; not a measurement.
{"formula": "Ti6Ta2Mo", "space_group": "P-3", "property": "magnetic ground state among collinear orders", "method": {"name": "r²SCAN", "program": "dft", "known_error": "On metals with no moment on V to Ni or in an f shell in our tests, it told rightly whether a magnet has a net moment or is an antiferromagnet in 4 of 7, gave moments to 7 of 18 that have no magnetic order, and made weak magnets' moments several times too large. Its competing phases and elements may have used any of our builds. Put on one zero, their energies agreed within 0.13 meV per atom in nine of ten, but about one magnetic run in fifty ended in another state."}, "notes": ["The values leave out spin–orbit coupling."], "values": {"magnetic_order": "none", "kind_of_order_is_decided_in_this_method": true, "net_moment_μB_per_formula_unit": 0.0}, "structure": {"cell": {"a": 7.937, "c": 2.827}, "sites": [["Ti", "6g", 0.0075, 0.3255, 0.2684], ["Ta", "2d", "1/3", "2/3", 0.7742], ["Mo", "1a", 0, 0, 0]], "relaxed_in": "r²SCAN", "starting_structure": "a calculated one from the Alexandria database"}, "ground_state": {"method": "r²SCAN", "program": "dft", "energy_above_hull_meV_per_atom": 78}, "notes_on_the_results": {"notes": ["No lower state came from starting with parallel or opposed spins."]}}